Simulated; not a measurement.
{"title": "First ligand exchange, on β-Si₃N₄(0001) with 6.0 NH₂ and 6.0 NH per nm²: GaEt₃ binds at N–H and loses Et as C₂H₆", "sort": "first ligand exchange", "process": "Steps of this sort occur in a precursor's half-cycle of atomic layer deposition. These molecules and this surface are one of many combinations that were calculated for comparison, and need not be a working process.", "equation": "N–H* + GaEt₃ → N–GaEt₂* + C₂H₆", "notation": "A star marks what is bound to the surface. Et is ethyl.", "surface": "β-Si₃N₄(0001) with 6.0 NH₂ and 6.0 NH per nm²", "molecules": ["GaEt₃, triethylgallium (TEGa)", "C₂H₆, ethane"], "series": [{"series": "on several surfaces: GaEt₃ binds at X–H and loses Et as C₂H₆", "what_changes": "the surface", "here": "β-Si₃N₄(0001) with 6.0 NH₂ and 6.0 NH per nm²"}, {"series": "on β-Si₃N₄(0001) with 6.0 NH₂ and 6.0 NH per nm²: MEt₃ binds at N–H and loses Et as C₂H₆", "what_changes": "the central atom M", "here": "Ga"}, {"series": "on β-Si₃N₄(0001) with 6.0 NH₂ and 6.0 NH per nm²: GaL₃ binds at N–H and loses L as HL", "what_changes": "the ligand L", "here": "Et"}], "method": {"slab": "The slab was cut from the bulk crystal, with five atomic planes. Its lowest layers are held at the bulk's places, and their cut bonds are capped with H. Its top was annealed with the learned potential PET-MAD-S 1.6, and r²SCAN+rVV10 then chose among several forms. The cell has r²SCAN+rVV10's own lattice constants. The crystal's own narrow channels run straight through the slab, to its held back. For this record DFT relaxed all but the 60 held atoms of the slab's 159 (Si₄₅N₆₉H₄₅), in a periodic cell of 13.16 by 13.16 Å at 120° (1.50 nm²) that is 25 Å high.", "dft": "Plane-wave PAW DFT in our DFT code, with a cutoff of 510 eV (around which the plane waves fade out), the Γ point alone, Gaussian smearing of 0.01 eV and a dipole correction. Each gas is one molecule in a box, at the same cutoff. Structures were converged on r²SCAN+rVV10's own forces, to 0.03 eV/Å unless a doubt says otherwise, by our optimiser, in which a learned potential only chooses the next point. Each energy is then a single point with a search for lower electronic states, magnetic ones included. The values in HSE06-D3(BJ), rev-vdW-DF2, RPBE and ωB97M-V are such single points on r²SCAN+rVV10's structures, and not those methods' own minima or saddles. RPBE has no dispersion term, so can put a state that dispersion binds, as it does a large adsorbed molecule, far too high.", "search": "Paths were searched with the potential PET-MAD (PET-MAD-S 1.6, learned from r²SCAN without spin), with D3(BJ) added. From 18 choices of reacting atoms it relaxed 224 poses with the bonds half made, tried to climb from 32 of them to saddles, and drove the bonds from 20 other starts, and found 41 paths, repeats included. The choices were of these sorts: at an NH₂ bonded to one Si, with that group's own hydrogen; at an NH bonded to two Si, with that group's own hydrogen; at an NH₂ bonded to one Si, with the proton of a neighbour, an NH bonded to two Si; at an NH bonded to two Si, with the proton of a neighbour, an NH₂ bonded to one Si; at an NH bonded to two Si, with that group's own hydrogen, from a start that also touches an NH₂ bonded to one Si; at an NH₂ bonded to one Si, with that group's own hydrogen, from a start that also touches an NH bonded to two Si; at an NH₂ bonded to one Si, with that group's own hydrogen, from a start that also touches an NH₂ bonded to one Si. A second learned potential made 192 further searches for saddles and relaxed 200 poses of the adsorbed gas. 10 of the lowest paths were then tried in DFT. The record gives one that runs downhill from the gas if there is one, and otherwise the lowest, preferring those without side reactions. Each saddle has a negative curvature in DFT, and was followed down on both sides. A lower path, or another reaction altogether, may exist. Any barrier between the gas and the path's start wasn't searched for in DFT.", "clusters": "A value “on a cluster” is the slab's in ωB97M-V, plus the named method's less ωB97M-V's on C6H20GaNSi, which is cut from each structure around the reacting atoms, with H on its 3 cut bonds. A gas is its own cluster. Those runs are our DFT code's, all-electron and scalar-relativistic, with the functionals in x2c-TZVPPall with added diffuse functions, and with no counterpoise correction. CCSD(T) is on restricted Hartree–Fock orbitals, with a frozen core and frozen natural orbitals, in x2c-TZVPPall, and MP2 adds the step to x2c-QZVPPall with diffuse functions, without extrapolating. Whatever the cluster leaves out, such as most of a molecule's binding by dispersion, stays the hybrid's. As a test of the cut, the change from r²SCAN+rVV10 to ωB97M-V in the barrier differs by 0.01 eV between cluster and slab, or 0% of that value.", "zero_point_terms": "They are harmonic, from the vibrations of 18 atoms at and around the reacting bonds, with all the others held. Each is for r²SCAN+rVV10's own states, and needn't suit a method whose value is between others. None is given for a value whose free molecule isn't wholly among those atoms.", "warnings": "The optimiser's points go through the program's interface for dynamics, which can warn of a trajectory's energy whenever the search jumps to an unrelated structure. A real change of electronic state at a given structure shows against its single point, and is then listed as a doubt."}, "known_errors": ["This sort of step missed our check against measurements. Against 4 measured apparent activation energies, of silanes with silica's OH and of water with Al–CH₃, with zero-point terms added, r²SCAN+rVV10 was off by 0.27 eV on average (31% of their mean size), and too low in 2. On the same structures the error was 0.26 eV (30%) in HSE06-D3(BJ), 0.28 eV (33%) in rev-vdW-DF2, 0.48 eV (56%) in RPBE. Of 5 differences over 0.3 eV between those cases, r²SCAN+rVV10 had the right sign in 3, and was off by 0.45 eV (55%) on average. One reference was measured in supercritical CO₂, and one is our slope through two measured rates. No barrier of a metal precursor, or on a nitride, was checked. As a rough test of energies, one molecule's ligand exchanges in r²SCAN+rVV10 released this share of a whole cycle's measured heat, which includes the film's condensation: 72% for Al₂O₃.", "In 97 random steps of this kind, searched with one potential, a second search with twice the tries found a path more than 0.1 eV lower, or one with no barrier, in 16, where barriers averaged 0.9 eV. Three slower ones hadn't ended, and neither search can find a mechanism that wasn't among its routes.", "On our structures, mostly of non-metals, VASP's single points repeated 133 of r²SCAN+rVV10's barriers to 0.008 eV on average (1% of their mean size), and 159 reaction energies to 0.012 eV (1%). A finer k-mesh moved such values by under 0.01 eV on average (under 1%), and by 0.17 eV at most.", "Energies are electronic ones, extrapolated to no smearing, with no zero-point, thermal or entropy terms and no spin–orbit coupling. They hold for this slab and coverage, and the slab's size wasn't varied for this case."], "reacting_bonds": {"site_and_mechanism": "at an NH₂ bonded to one Si, with that group's own hydrogen", "bonds_to_form": ["H137–C162", "Ga160–N134"], "bonds_to_break": ["N134–H137", "Ga160–C162"]}, "outcome": "One saddle was found on the path.", "values": [{"quantity": "barrier", "definition": "The energy of the saddle less that of the adsorbed complex. The path itself starts 0.04 eV above the latter, and no barrier between those two was calculated.", "eV": {"r²SCAN+rVV10": 1.37, "CCSD(T) on a cluster": 1.58, "HSE06-D3(BJ)": 1.38, "rev-vdW-DF2": 1.29, "RPBE": 1.36, "ωB97M-V": 1.57}, "agreement": "The slab's 4 methods with dispersion span 0.28 eV, or 20% of r²SCAN+rVV10's value.", "zero_point_term_to_add_eV": {"r²SCAN+rVV10": -0.13}}, {"quantity": "saddle's energy from the gas", "definition": "The energy of the saddle less that of the reactants apart. It's negative where the saddle lies below the gas's level.", "eV": {"r²SCAN+rVV10": 0.16, "CCSD(T) on a cluster": 0.31, "HSE06-D3(BJ)": 0.12, "rev-vdW-DF2": 0.3, "RPBE": 1.6, "ωB97M-V": 0.34}, "agreement": "The slab's 4 methods with dispersion agree on the sign, and span 0.22 eV, or 138% of r²SCAN+rVV10's value. RPBE, without dispersion, has the same sign as r²SCAN+rVV10."}, {"quantity": "reverse barrier", "definition": "The energy of the saddle less that of the path's end.", "eV": {"r²SCAN+rVV10": 1.41, "CCSD(T) on a cluster": 1.61, "HSE06-D3(BJ)": 1.46, "rev-vdW-DF2": 1.43, "RPBE": 1.67, "ωB97M-V": 1.59}, "agreement": "The slab's 4 methods with dispersion span 0.18 eV, or 13% of r²SCAN+rVV10's value.", "zero_point_term_to_add_eV": {"r²SCAN+rVV10": -0.13}}, {"quantity": "largest rise", "definition": "Each method's own largest rise from one state to a later one, between the reactants and the products, among the states that it calculated. In r²SCAN+rVV10 it's from the adsorbed complex to the saddle.", "eV": {"r²SCAN+rVV10": 1.37, "CCSD(T) on a cluster": 1.58, "HSE06-D3(BJ)": 1.38, "rev-vdW-DF2": 1.29, "RPBE": 1.6, "ωB97M-V": 1.57}, "agreement": "The slab's 4 methods with dispersion span 0.28 eV, or 20% of r²SCAN+rVV10's value.", "zero_point_term_to_add_eV": {"r²SCAN+rVV10": -0.13}}, {"quantity": "adsorption energy", "definition": "The energy of the adsorbed complex less that of the reactants apart. It's negative where the gas binds, before it reacts. Only places near the reacting sites were searched.", "eV": {"r²SCAN+rVV10": -1.21, "CCSD(T) on a cluster": -1.27, "HSE06-D3(BJ)": -1.26, "rev-vdW-DF2": -0.99, "RPBE": 0.24, "ωB97M-V": -1.23}, "agreement": "The slab's 4 methods with dispersion agree on the sign, and span 0.27 eV, or 22% of r²SCAN+rVV10's value. RPBE, without dispersion, has the opposite sign to r²SCAN+rVV10."}, {"quantity": "reaction energy", "definition": "The energy of the products apart less that of the reactants apart. It's negative where the step releases energy. The surface after was relaxed from this path's end, and may not be in its lowest form.", "eV": {"r²SCAN+rVV10": -0.95, "CCSD(T) on a cluster": -0.99, "HSE06-D3(BJ)": -1.06, "rev-vdW-DF2": -0.89, "RPBE": -0.35, "ωB97M-V": -0.93}, "agreement": "The slab's 4 methods with dispersion agree on the sign, and span 0.17 eV, or 18% of r²SCAN+rVV10's value. RPBE, without dispersion, has the same sign as r²SCAN+rVV10."}, {"quantity": "reaction energy to the lowest product found", "definition": "The same equation's energy, to the lowest product of a separate search over sites and conformers, which a learned potential proposed and DFT relaxed. No path to that product was calculated. This case's series take this value. Its route or site, before it relaxed: at an NH bonded to two Si, with the proton of a neighbour, an NH₂ bonded to one Si. In it N97 is bonded to Si86, Si70 and Ga160; H130 is bonded to N152; N152 is bonded to H130, H158, Si92 and Ga160; Ga160 is bonded to N97, C176, C169 and N152. It's the lower of the two in r²SCAN+rVV10, but in RPBE the product of the plain reaction energy lies lower.", "eV": {"r²SCAN+rVV10": -1.2, "HSE06-D3(BJ)": -1.25, "rev-vdW-DF2": -0.95, "RPBE": 0.28, "ωB97M-V": -1.21}, "agreement": "The slab's 4 methods with dispersion agree on the sign, and span 0.30 eV, or 25% of r²SCAN+rVV10's value. RPBE, without dispersion, has the opposite sign to r²SCAN+rVV10."}, {"quantity": "reaction energy before anything leaves", "definition": "The energy of the path's end less that of the reactants apart.", "eV": {"r²SCAN+rVV10": -1.25, "CCSD(T) on a cluster": -1.31, "HSE06-D3(BJ)": -1.34, "rev-vdW-DF2": -1.12, "RPBE": -0.06, "ωB97M-V": -1.25}, "agreement": "The slab's 4 methods with dispersion agree on the sign, and span 0.22 eV, or 18% of r²SCAN+rVV10's value. RPBE, without dispersion, has the same sign as r²SCAN+rVV10."}, {"quantity": "desorption energy of what leaves", "definition": "The energy of the products apart less that of the path's end. It includes the surface's relaxation afterwards, and no barrier to it was searched for.", "eV": {"r²SCAN+rVV10": 0.3, "CCSD(T) on a cluster": 0.31, "HSE06-D3(BJ)": 0.29, "rev-vdW-DF2": 0.23, "RPBE": -0.29, "ωB97M-V": 0.32}, "agreement": "The slab's 4 methods with dispersion agree on the sign, and span 0.09 eV, or 30% of r²SCAN+rVV10's value. RPBE, without dispersion, has the opposite sign to r²SCAN+rVV10.", "zero_point_term_to_add_eV": {"r²SCAN+rVV10": -0.04}}], "rate_constants": {"about": "log₁₀ of rates in s⁻¹ over one saddle at one site, by harmonic transition-state theory. Each takes its method's energies, and r²SCAN+rVV10's quantum vibrations of the atoms that the zero-point terms cover, with those under 50 cm⁻¹ raised to that. The spread is that of the methods with dispersion. It isn't the whole error, since tunnelling, other paths, anharmonic motion and the other atoms' entropy are left out. None is given where a barrier is too low for the theory, or from a molecule that the method binds by under 3kT. They haven't been checked against measurements, and aren't rates of growth or etching.", "tables": [{"of": "From the adsorbed complex over the saddle. The molecule can desorb instead, so this doesn't rank gases by how readily they react.", "rates": [{"celsius": 100, "log10_per_second": {"r²SCAN+rVV10": -4.3, "CCSD(T) on a cluster": -7.1, "HSE06-D3(BJ)": -4.5, "rev-vdW-DF2": -3.3, "RPBE": null, "ωB97M-V": -7.1}, "spread_in_decades": 3.8}, {"celsius": 200, "log10_per_second": {"r²SCAN+rVV10": -0.8, "CCSD(T) on a cluster": -3.0, "HSE06-D3(BJ)": -0.9, "rev-vdW-DF2": 0.1, "RPBE": null, "ωB97M-V": -2.9}, "spread_in_decades": 3.1}, {"celsius": 300, "log10_per_second": {"r²SCAN+rVV10": 1.6, "CCSD(T) on a cluster": -0.2, "HSE06-D3(BJ)": 1.5, "rev-vdW-DF2": 2.3, "RPBE": null, "ωB97M-V": -0.2}, "spread_in_decades": 2.5}, {"celsius": 400, "log10_per_second": {"r²SCAN+rVV10": 3.2, "CCSD(T) on a cluster": 1.7, "HSE06-D3(BJ)": 3.2, "rev-vdW-DF2": 3.8, "RPBE": null, "ωB97M-V": 1.7}, "spread_in_decades": 2.1}]}, {"of": "Backwards from the path's end over the saddle. The molecule can desorb instead, so this doesn't rank gases by how readily they react.", "rates": [{"celsius": 100, "log10_per_second": {"r²SCAN+rVV10": -5.6, "CCSD(T) on a cluster": -8.3, "HSE06-D3(BJ)": -6.3, "rev-vdW-DF2": -5.8, "RPBE": null, "ωB97M-V": -8.0}, "spread_in_decades": 2.7}, {"celsius": 200, "log10_per_second": {"r²SCAN+rVV10": -2.0, "CCSD(T) on a cluster": -4.1, "HSE06-D3(BJ)": -2.5, "rev-vdW-DF2": -2.1, "RPBE": null, "ωB97M-V": -3.9}, "spread_in_decades": 2.1}, {"celsius": 300, "log10_per_second": {"r²SCAN+rVV10": 0.4, "CCSD(T) on a cluster": -1.3, "HSE06-D3(BJ)": 0.0, "rev-vdW-DF2": 0.3, "RPBE": null, "ωB97M-V": -1.1}, "spread_in_decades": 1.7}, {"celsius": 400, "log10_per_second": {"r²SCAN+rVV10": 2.1, "CCSD(T) on a cluster": 0.6, "HSE06-D3(BJ)": 1.8, "rev-vdW-DF2": 2.0, "RPBE": null, "ωB97M-V": 0.8}, "spread_in_decades": 1.5}]}]}, "states": {"about": "All of these are r²SCAN+rVV10's, unless a key names another method. An atom's number is its place in the cell, and a bonded neighbour is any atom within about 1.3 times the sum of the covalent radii, which at a saddle can be a mere contact. Energies count from the surface before the step, with any arriving gas far away. An imaginary wavenumber is from DFT's curvature along a direction that the optimiser's model gave, so its size is a lower limit. Stiff vibrations are the harmonic ones above 1300 cm⁻¹, of the atoms around the reacting bonds alone. A slab's gap and edges are those of the whole thin slab at its k-points, surface states and underside included, so they aren't the material's own. Where a molecule has no bound empty level, its LUMO is a state of its box. The dipole is the whole cell's, and is positive where its positive end is on top.", "in_order": [{"state": "the surface before the step", "is": "a minimum", "lengths_Å": {"N134–H137": 1.01}, "stiff_vibrations_per_cm": [1536, 3525, 3624], "bonded_neighbours_Å": {"N134": "H140 1.01, H137 1.01, Si86 1.73", "H137": "N134 1.01"}, "bader_charges_e": {"N134": -1.57, "H137": 0.36}, "gap_eV": {"r²SCAN+rVV10": 3.73, "HSE06-D3(BJ)": 4.21}, "band_edges_from_the_vacuum_eV": {"r²SCAN+rVV10": {"highest_filled": -4.25, "lowest_empty": -0.52}, "HSE06-D3(BJ)": {"highest_filled": -4.84, "lowest_empty": -0.63}}, "dipole_e_Å": 0.76}, {"state": "the arriving gas", "is": "a molecule of GaC₆H₁₅", "lengths_Å": {"Ga160–C162": 1.97}, "bonded_neighbours_Å": {"Ga160": "C176 1.97, C169 1.97, C162 1.97", "C162": "H166 1.10, H167 1.10, C161 1.53, Ga160 1.97"}, "bader_charges_e": {"Ga160": 1.26, "C162": -0.36}, "homo_lumo_gap_eV": {"r²SCAN+rVV10": 4.79, "HSE06-D3(BJ)": 5.53}}, {"state": "the adsorbed complex", "is": "a minimum off the path, the lowest that was found with the gas whole, which may lie at another site", "energy_eV": -1.21, "lengths_Å": {"Ga160–C162": 2.0, "Ga160–N134": 2.17, "Ga160–H140": 2.54}, "bonded_neighbours_Å": {"N134": "H140 1.02, H137 1.02, Si86 1.78, Ga160 2.17", "H140": "N134 1.02", "Ga160": "C176 2.00, C162 2.00, C169 2.01, N134 2.17", "C162": "H167 1.10, H166 1.10, C161 1.53, Ga160 2.00"}, "bader_charges_e": {"N134": -1.54, "H140": 0.37, "Ga160": 1.34, "C162": -0.33, "sum over the atoms from the gas": -0.13}, "gap_eV": {"r²SCAN+rVV10": 4.08, "HSE06-D3(BJ)": 4.65}, "dipole_e_Å": 0.09}, {"state": "the path's start", "is": "a minimum", "energy_eV": -1.17, "lengths_Å": {"H137–C162": 2.71, "Ga160–N134": 2.16, "N134–H137": 1.02, "Ga160–C162": 2.0}}, {"state": "the saddle", "is": "a saddle", "energy_eV": 0.16, "lengths_Å": {"H137–C162": 1.43, "Ga160–N134": 2.01, "N134–H137": 1.34, "Ga160–C162": 2.26}, "angles_deg": {"N134–H137–C162": 164, "Ga160–C162–H137": 53, "H137–N134–Ga160": 62, "C162–Ga160–N134": 80}, "imaginary_wavenumber_per_cm": 1458, "bonded_neighbours_Å": {"N134": "H140 1.02, H137 1.34, Si86 1.73, Ga160 2.01", "H137": "N134 1.34, Ga160 1.82", "Ga160": "H137 1.82, C176 1.97, C169 1.97, C162 2.26, N134 2.01", "C162": "H166 1.10, H167 1.10, C161 1.53, Ga160 2.26"}, "bader_charges_e": {"N134": -1.74, "H137": 0.36, "Ga160": 1.4, "C162": -0.38}, "gap_eV": {"r²SCAN+rVV10": 3.9, "HSE06-D3(BJ)": 4.39}, "dipole_e_Å": 0.52}, {"state": "the path's end", "is": "a minimum", "energy_eV": -1.25, "lengths_Å": {"H137–C162": 1.09, "Ga160–N134": 1.84, "N134–H137": 2.9, "Ga160–C162": 3.21}, "bonded_neighbours_Å": {"N134": "H140 1.02, Si86 1.72, Ga160 1.84", "H137": "C162 1.09", "Ga160": "N134 1.84, C176 1.97, C169 1.97", "C162": "H166 1.09, H167 1.09, H137 1.09, C161 1.52"}, "bader_charges_e": {"N134": -1.78, "H137": -0.02, "Ga160": 1.39, "C162": 0.03}, "gap_eV": {"r²SCAN+rVV10": 3.77, "HSE06-D3(BJ)": 4.25}, "dipole_e_Å": 0.65}, {"state": "the surface after the step", "is": "a minimum", "lengths_Å": {"Ga160–N134": 1.83}, "stiff_vibrations_per_cm": [1444, 1455, 3011, 3013, 3055, 3056, 3334], "bonded_neighbours_Å": {"N134": "H140 1.02, Si86 1.72, Ga160 1.83", "Ga160": "N134 1.83, C176 1.97, C169 1.97"}, "bader_charges_e": {"N134": -1.78, "Ga160": 1.38}, "gap_eV": {"r²SCAN+rVV10": 3.57, "HSE06-D3(BJ)": 4.21}, "band_edges_from_the_vacuum_eV": {"r²SCAN+rVV10": {"highest_filled": -4.38, "lowest_empty": -0.81}, "HSE06-D3(BJ)": {"highest_filled": -4.96, "lowest_empty": -0.75}}, "dipole_e_Å": 0.65}, {"state": "the leaving gas", "is": "a molecule of C₂H₆", "lengths_Å": {"H137–C162": 1.09}, "bonded_neighbours_Å": {"H137": "C162 1.09", "C162": "H167 1.09, H166 1.09, H137 1.09, C161 1.52"}, "bader_charges_e": {"H137": -0.02, "C162": 0.06}, "homo_lumo_gap_eV": {"r²SCAN+rVV10": 8.36, "HSE06-D3(BJ)": 8.75}}]}, "structures": {"about": "Positions in Å of the reacting groups and the atoms that hold them, with the vacuum along +z. The slab is periodic in its plane, so two bonded atoms may be printed a cell apart. The minima and saddles are r²SCAN+rVV10's.", "the path's start": "Si86 1.54 9.83 13.01; N134 1.98 8.89 14.45; H137 2.99 8.73 14.40; H140 1.60 7.95 14.30; Ga160 1.92 9.12 16.60; C161 4.63 8.01 16.88; C162 3.89 9.35 16.88; H163 5.70 8.11 17.08; H164 4.22 7.34 17.64; H165 4.53 7.49 15.92; H166 4.31 10.02 16.12; H167 4.05 9.87 17.84; C168 -0.23 7.12 17.09; C169 1.29 7.29 17.08; H170 -0.66 7.33 16.10; H171 -0.56 6.11 17.36; H172 -0.70 7.81 17.79; H173 1.69 7.05 18.07; H174 1.75 6.56 16.40; C175 1.45 11.91 17.44; C176 0.71 10.61 17.11; H177 2.13 11.77 18.29; H178 2.08 12.26 16.61; H179 0.78 12.74 17.70; H180 -0.05 10.78 16.34; H181 0.15 10.29 17.99", "the saddle": "Si86 1.52 9.81 13.05; N134 1.94 8.91 14.47; H137 2.92 9.11 15.37; H140 1.88 7.91 14.24; Ga160 1.44 9.03 16.42; C161 4.43 7.85 16.62; C162 3.69 9.19 16.57; H163 5.41 7.92 17.10; H164 3.85 7.11 17.18; H165 4.59 7.44 15.62; H166 4.32 9.98 16.14; H167 3.49 9.55 17.58; C168 -0.45 6.97 17.27; C169 1.04 7.24 17.13; H170 -0.97 7.06 16.31; H171 -0.67 5.96 17.66; H172 -0.92 7.68 17.95; H173 1.53 7.14 18.10; H174 1.51 6.49 16.47; C175 1.59 11.83 17.36; C176 0.61 10.68 17.11; H177 2.32 11.59 18.13; H178 2.16 12.08 16.46; H179 1.08 12.75 17.68; H180 -0.18 10.98 16.43; H181 0.12 10.41 18.05", "the path's end": "Si86 1.52 9.81 13.05; N134 1.97 8.90 14.44; H137 4.28 9.16 16.18; H140 1.92 7.91 14.20; Ga160 1.60 9.02 16.24; C161 5.06 7.39 17.16; C162 4.67 8.86 17.15; H163 5.47 7.09 18.12; H164 4.19 6.76 16.95; H165 5.80 7.18 16.39; H166 5.53 9.51 17.36; H167 3.92 9.08 17.91; C168 -0.11 6.99 17.40; C169 1.38 7.26 17.10; H170 -0.71 7.03 16.49; H171 -0.27 6.01 17.85; H172 -0.51 7.73 18.09; H173 1.95 7.21 18.03; H174 1.78 6.49 16.43; C175 2.22 11.81 17.17; C176 1.21 10.66 17.25; H177 3.21 11.50 17.52; H178 2.33 12.17 16.15; H179 1.92 12.66 17.79; H180 0.22 11.01 16.93; H181 1.08 10.35 18.30"}, "run_times": ["search for the step's paths with the learned potential PET-MAD and D3(BJ) (181 atoms): 8,051 s on 16 vCPUs (AMD EPYC).", "first guesses at the step's saddles with the learned potential PET-MAD and D3(BJ) (181 atoms): 630 s on 16 vCPUs (AMD EPYC).", "searches for saddles and their ends with a learned potential, and not DFT, 3 runs (181 atoms): 25 to 134 s each on one shared H100.", "turning groups about their bonds, with no energies: 3 s on 4 vCPUs (AMD EPYC).", "relaxations with a learned potential, and not DFT, 2 runs (173 to 181 atoms): 54 to 93 s each on one shared H100.", "checks of the proposed structures with the learned potential PET-MAD and D3(BJ), 2 runs (181 atoms): 56 to 516 s each on 8 vCPUs (AMD EPYC).", "r²SCAN+rVV10 relaxation in our DFT code, with the learned potential PET-MAD choosing the steps, 10 runs (159 to 181 atoms): 33 to 225 s each on 16 vCPUs (AMD EPYC, Intel Xeon).", "r²SCAN+rVV10 single point in our DFT code, with a search for lower electronic states, 13 runs (159 to 181 atoms): 46 to 137 s each on 16 vCPUs (AMD EPYC, Intel Xeon).", "r²SCAN+rVV10 relaxation of a molecule in our DFT code, with the learned potential PET-MAD choosing the steps, 3 runs (8 to 22 atoms): 16 to 37 s each on 8 vCPUs (AMD EPYC).", "r²SCAN+rVV10 single point of a molecule in our DFT code, with a search for lower electronic states, 3 runs (8 to 22 atoms): 18 to 38 s each on 8 vCPUs (AMD EPYC).", "r²SCAN+rVV10 search for saddles and their ends in our DFT code, with the learned potential PET-MAD choosing the steps (181 atoms): 2,285 s on 16 vCPUs (Intel Xeon).", "search for the lowest product with the learned potential PET-MAD and D3(BJ) (181 atoms): 786 s on 16 vCPUs (AMD EPYC).", "rev-vdW-DF2 single point in our DFT code, with a search for lower electronic states, 2 runs (159 to 173 atoms): 39 to 73 s each on 16 vCPUs (AMD EPYC, AMD EPYC 9755).", "RPBE single point in our DFT code, with a search for lower electronic states, 2 runs (159 to 173 atoms): 32 to 42 s each on 16 vCPUs (AMD EPYC, Intel Xeon).", "HSE06-D3(BJ) single point in our DFT code, with a search for lower electronic states (173 atoms): 188 s on 16 vCPUs (AMD EPYC).", "ωB97M-V single point in our DFT code, with a search for lower electronic states (173 atoms): 541 s on 16 vCPUs (AMD EPYC).", "rev-vdW-DF2 single point of a molecule in our DFT code, with a search for lower electronic states, 2 runs (8 to 22 atoms): 14 to 30 s each on 8 vCPUs (AMD EPYC).", "RPBE single point of a molecule in our DFT code, with a search for lower electronic states, 2 runs (8 to 22 atoms): 6 to 20 s each on 8 vCPUs (AMD EPYC).", "HSE06-D3(BJ) single point of a molecule in our DFT code, with a search for lower electronic states (22 atoms): 12 s on one H200.", "ωB97M-V single point of a molecule in our DFT code, with a search for lower electronic states (22 atoms): 22 s on one H200.", "HSE06-D3(BJ) single point of a molecule in our DFT code, with a search for lower electronic states (8 atoms): 12 s on 8 vCPUs (AMD EPYC).", "ωB97M-V single point of a molecule in our DFT code, with a search for lower electronic states (8 atoms): 38 s on 8 vCPUs (AMD EPYC).", "HSE06-D3(BJ) single point in our DFT code, with a search for lower electronic states (159 atoms): 13 s on one H200.", "ωB97M-V single point in our DFT code, with a search for lower electronic states (159 atoms): 23 s on one H200.", "rev-vdW-DF2 single points on 4 structures in our DFT code, with a search for lower electronic states (181 atoms): 193 s on 16 vCPUs (AMD EPYC).", "RPBE single points on 4 structures in our DFT code, with a search for lower electronic states (181 atoms): 468 s on 16 vCPUs (Intel Xeon).", "HSE06-D3(BJ) single points on 4 structures in our DFT code, with a search for lower electronic states (181 atoms): 1,395 s on 16 vCPUs (Intel Xeon).", "ωB97M-V single points on 4 structures in our DFT code, with a search for lower electronic states (181 atoms): 4,038 s on 16 vCPUs (Intel Xeon).", "r²SCAN+rVV10 force constants by finite differences in our DFT code, 5 runs (159 to 181 atoms): 188 to 1,452 s each on 16 vCPUs (AMD EPYC, AMD EPYC 9755, Intel Xeon).", "r²SCAN+rVV10 force constants by finite differences in our DFT code, 2 runs (8 to 22 atoms): 103 to 948 s each on 8 vCPUs (AMD EPYC).", "single points of a molecule or a capped cluster in HSE06-D3(BJ), ωB97M-V, r²SCAN+rVV10, in a triple-zeta basis, in our DFT code, 7 runs (7 to 29 atoms): 5 to 86 s each on 8 vCPUs (AMD EPYC, Intel Xeon).", "CCSD(T) of a molecule or a capped cluster in a triple-zeta basis, with MP2 in a quadruple-zeta one, in our DFT code, 2 runs (7 to 8 atoms): 8 to 31 s each on 8 vCPUs (AMD EPYC, Intel Xeon).", "CCSD(T) of a molecule or a capped cluster in a triple-zeta basis, with MP2 in a quadruple-zeta one, in our DFT code, 2 runs (21 to 22 atoms): 101 to 153 s each on 16 vCPUs (AMD EPYC, Intel Xeon).", "CCSD(T) of a molecule or a capped cluster in a triple-zeta basis, with MP2 in a quadruple-zeta one, in our DFT code, 3 runs (29 atoms): 158 to 198 s each on 32 vCPUs (AMD EPYC, AMD EPYC 9755)."]}